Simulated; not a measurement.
{"formula": "NbRuP", "space_group": "Pnma", "property": "dilute substitutional solute", "of": {"solute": "Sn"}, "method": {"name": "r²SCAN supercell, relaxed in a fixed cell and corrected for its strain", "program": "dft", "known_error": "In pure non-magnetic metals, plain r²SCAN missed 22 measured heats of solution by 0.13 eV on average and up to 0.5, 32 changes of volume by 0.6 Å³ and up to 3.8, with transition metals' the worst, and 18 bindings with a vacancy by 0.07 eV and up to 0.2, and all three heats at saturation were 0.3 to 0.7 eV too high; no compound was checked."}, "notes": ["One atom of Sn took the place of one of P or Nb or Ru in a supercell of 48 atoms that repeats every 9.6 Å, and the atoms were relaxed in the fixed cell. Each of three unlike sites was calculated."], "values": {"replaces": "P", "heat_of_solution_from_its_element_eV": 1.18, "chemical_potential_of_the_replaced_atom_for_that_heat_from_its_element_eV": -2.17, "heat_of_solution_at_saturation_eV": 1.64, "change_of_volume_Å3_per_solute_atom": 11.8}, "structure": {"cell": {"a": 6.344, "b": 3.718, "c": 7.166}, "sites": [["Nb", "4c", 0.0241, 0.25, 0.172], ["Ru", "4c", 0.1449, 0.25, 0.5625], ["P", "4c", 0.27, 0.25, 0.8758]], "relaxed_in": "r²SCAN", "starting_structure": "a calculated one from the Materials Project"}, "ground_state": {"method": "r²SCAN", "program": "dft", "energy_above_hull_meV_per_atom": 0, "magnetic_order": "none"}, "notes_on_the_results": {"notes": ["Its heat of solution on P is 1.18 eV, counted from grey Sn (space group Fd-3m). That is for the growth of the host that favours the solute most, with a chemical potential, counted from the element at 0 K, of −2.17 eV for P, in equilibrium with solid NbRu (structure by analogy). The heat would be 2.38 eV on Nb and 3.99 eV on Ru, in the growth that favours each. So those differences needn't be site preferences. The Sn prefers the site of P to that of Nb by 2.41 eV where the host is grown poorest in P, the site of P to that of Nb by 0.04 eV where it is poorest in Nb, and the site of P to that of Nb by 1.54 eV where it is poorest in Ru. At saturation the heat on P is 1.64 eV, with chemical potentials, counted from the elements at 0 K, of −0.01 eV for Sn and −1.72 eV for P, in equilibrium with solid Ru₃Sn₇ from the Materials Project, solid Nb₇P₄ from the Materials Project and solid Nb₂Ru₃Sn₂ from OQMD. That heat depends on how stable solid Nb₂Ru₃Sn₂ really is, for which only a predicted structure was used. The higher the heat at saturation, the less dissolves. r²SCAN puts grey tin about 0.1 eV too low beside the metal, which raises a heat that is counted from it.", "With the Sn on P, relaxing moves the nearest atoms: 4 Ru by 0.15 Å outwards on average; 5 Nb by 0.11 Å outwards on average. The Sn ends 0.05 Å off the site, and as nearest neighbours has 4 Ru at 2.53 to 2.58 Å and 5 Nb at 2.75 to 2.80 Å. By the cell's stress and the host's bulk modulus, each atom of Sn would swell the crystal by 11.8 Å³, or 84% of a mean atom's volume. For the fixed cell's strain, 0.11 eV has been taken off its energy there. For a large misfit, larger cells changed the heats by up to 0.2 eV in our three tests, and may change them by more. This state has no moments, and no run started with one on the solute.", "On Nb the Sn would change the volume by +5.5 Å³, and has 6 Ru at 2.74 to 3.05 Å, 5 P at 2.78 Å and 2 Nb at 3.15 Å. On Ru it would change the volume by +8.8 Å³, and has 4 P at 2.59 to 2.69 Å, 2 Ru at 2.71 Å and 6 Nb at 2.84 to 3.00 Å.", "No site between the atoms was calculated. Each cell was relaxed again after the Sn had been pushed 0.3 Å off its place, so that no symmetry could hold it. That gained no more than 0.02 eV. A lower form may still have been missed. Zero-point motion and the entropy of vibrations are left out."]}, "run_times": {"this_property": ["Choice of a supercell: 2 s on 16 vCPUs (AMD EPYC).", "r²SCAN single point, 9 runs: from 11 s (12 atoms, 864 k-points) to 3.6 min (48 atoms, 6×6×6 k-mesh) on 16 vCPUs, summing to 10 min.", "r²SCAN relaxation in a fixed cell, 9 runs (48 atoms, 3×3×3 k-mesh): from 29 s (5 steps) to 58 s (7 steps) on 16 vCPUs (AMD EPYC), summing to 6.3 min.", "Together these used 4.4 vCPU-hours.", "Its runs, timed or not, include those on the perfect crystal, but not any shared ones behind its elements' energies and its competing phases."]}}